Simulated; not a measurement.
{"formula": "HgP2", "space_group": "R3m", "property": "phonon spectrum", "method": {"name": "harmonic phonons by finite displacements in r²SCAN+rVV10", "program": "The DFT code for the forces and phonopy 4.13 for the interpolation, with our own scripts for the force constants and sums", "known_error": "In our tests of r²SCAN on insulators without moments, the highest optical frequency at Γ, without any longitudinal shift, was typically 1.3% from the measured one (91 crystals) and the entropy at 298 K 1.2% (62), with nine in ten within about 6 and 4%, but one soft polar mode was 30% too low."}, "notes": ["The force constants are from frozen waves at 8 distinct wavevectors, on a superlattice that is at least 13 Å across.", "The LO–TO splitting is from Born charges and ε∞ found by perturbation theory with r²SCAN.", "The sums over the modes are given whether or not the crystal survives to each temperature, and leave out anharmonicity and thermal expansion.", "An instability between the calculated wavevectors could be missed, as could a weak one to a uniform strain.", "The Debye temperature is that of a Debye spectrum with the same mean frequency, and can lie far from the usual one, which rests on the sound waves.", "The dispersion's lines are in the reciprocal axes of the conventional cell, and run from Γ up to the wave that doubles the primitive cell. A point with * is interpolated, which is least sure for the lowest branches, and can make a real mode imaginary. At ζ = 0 the longitudinal modes have their shift for that direction.", "Wavevectors q are in the reciprocal axes of the conventional cell.", "The values leave out spin–orbit coupling.", "The remaining notes are on the crystal's structure and ground state.", "Without spin–orbit coupling, a narrow gap in r²SCAN+rVV10 of a compound of Sb, Te, Hg or Tl can be too wide as well as too narrow."], "caution": "The crystal's structure or ground state is in some doubt; see the notes after the results.", "values": {"has_imaginary_modes": false, "highest_frequency_cm-1": 539, "optical_frequencies_at_gamma_cm-1": [25, 25, 64, 435, 435, 539], "frequencies_at_zone_boundary_cm-1": {"q = (0, 0, 3/2)": [11, 11, 24, 24, 30, 71, 435, 435, 538], "q = (0, 1/2, 1)": [22, 30, 63, 143, 149, 208, 398, 403, 466], "q = (1/2, 0, 1/2)": [22, 28, 63, 143, 153, 201, 398, 403, 466]}, "dispersion_cm-1": {"(ζ, 0, 0)": {"ζ = 0": [0, 0, 0, 25, 26, 64, 435, 435, 539], "ζ = 3/8*": [20, 29, 58, 116, 144, 223, 395, 397, 462], "ζ = 3/4": [16, 28, 42, 78, 126, 204, 405, 411, 465], "ζ = 9/8*": [13, 23, 28, 65, 73, 119, 424, 432, 508], "ζ = 3/2": [22, 30, 63, 143, 149, 208, 398, 403, 466]}, "(ζ, ζ, 0)": {"ζ = 0": [0, 0, 0, 25, 26, 64, 435, 435, 539], "ζ = 1/6*": [20, 29, 48, 70, 170, 199, 395, 425, 437], "ζ = 1/4": [30, 34, 56, 121, 189, 229, 397, 404, 409], "ζ = 1/3*": [31, 47, 50, 161, 164, 258, 389, 390, 400], "ζ = 1/2": [22, 30, 63, 143, 149, 208, 398, 403, 466]}, "(0, 0, ζ)": {"ζ = 0": [0, 0, 0, 25, 25, 64, 435, 435, 539], "ζ = 3/8*": [4, 4, 13, 25, 25, 65, 435, 435, 539], "ζ = 3/4*": [8, 8, 22, 25, 25, 67, 435, 435, 539], "ζ = 9/8*": [10, 10, 24, 24, 28, 69, 435, 435, 538], "ζ = 3/2": [11, 11, 24, 24, 30, 71, 435, 435, 538]}}, "density_of_states": {"bin_width_cm-1": 40, "percent_of_modes": [24, 13, 5, 10, 6, 7, 1, 0, 0, 12, 14, 6, 1, 0]}, "mean_frequency_cm-1": 202, "mean_frequency_by_element_cm-1": {"Hg": 34, "P": 286}, "debye_temperature_of_the_mean_frequency_K": 388, "widest_gap_cm-1": 131, "branch_groups": [{"branches": 6, "range_cm-1": [0, 258], "kinetic_energy_percent": {"Hg": 50, "P": 50}}, {"branches": 3, "range_cm-1": [389, 539], "kinetic_energy_percent": {"P": 100}}], "zero_point_energy_meV_per_atom": 37.6, "vibrational_free_energy_meV_per_atom": {"50 K": 35, "100 K": 27, "200 K": 1, "298 K": -36, "600 K": -188, "1000 K": -447}, "vibrational_entropy_J_per_K_mol_atoms": {"50 K": 10.8, "100 K": 19.3, "200 K": 31.2, "298 K": 39.6, "600 K": 55.9, "1000 K": 68.4}, "isochoric_heat_capacity_J_per_K_mol_atoms": {"50 K": 10.1, "100 K": 14.5, "200 K": 19.8, "298 K": 22.2, "600 K": 24.2, "1000 K": 24.7}, "isochoric_specific_heat_at_298_K_J_per_g_K": 0.253, "mean_on_site_force_constant_N_per_m": {"Hg": 17, "P": 185}, "rms_displacement_along_one_axis_at_298_K_Å": {"Hg": 0.232, "P": 0.12}, "rms_displacement_along_one_axis_at_0_K_Å": {"Hg": 0.054, "P": 0.054}, "rms_displacement_by_axis_at_298_K_Å": {"Hg": {"c": 0.223, "perpendicular to c": 0.236}, "P": {"c": 0.161, "perpendicular to c": 0.094}}}, "structure": {"cell": {"a": 3.263, "c": 22.164}, "sites": [["Hg", "3a", 0, 0, 0], ["P", "3a", 0, 0, 0.1975], ["P", "3a", 0, 0, 0.4753]], "relaxed_in": "r²SCAN+rVV10", "starting_structure": "a calculated one from the Alexandria database"}, "ground_state": {"method": "r²SCAN+rVV10", "program": "dft", "energy_above_hull_meV_per_atom": 41, "magnetic_order": "none"}, "notes_on_the_results": {"notes": ["The optical frequencies at Γ are without the shift of the longitudinal modes, which takes none above the highest.", "The zone's boundary is listed only where a wave doubles the cell. The softest mode there has 94% of its kinetic energy on Hg, and moves the atoms mostly perpendicular to c. Hg moves furthest.", "The remaining notes are on the crystal's structure and ground state.", "Another structure of this formula, one built by analogy with a form of CdP₂, in space group Pna2_1, lies 37 meV per atom below the crystal."]}, "run_times": {"this_property": ["r²SCAN+rVV10 single point, 7 runs (3 atoms, 800 k-points): 11 to 18 s each on 4 vCPUs (AMD EPYC), summing to 1.8 min.", "r²SCAN+rVV10 single point, 37 runs: from 9 s (6 atoms, 400 k-points) to 26 s (12 atoms, 200 k-points) on 16 vCPUs (AMD EPYC), summing to 10 min.", "r²SCAN DFPT permittivity and Born charges with their ground state (3 atoms, 432 k-points, 4,000-point k-mesh for the density and further k-points of its own for the field's response): 1.9 min on 4 vCPUs (AMD EPYC).", "phonopy, phonon spectrum and thermal properties from given force constants (3 atoms): 1 s on 4 vCPUs (Intel Xeon).", "phonopy, phonon density of states from given force constants (3 atoms): 1 s on 4 vCPUs (Intel Xeon).", "phonopy, phonon dispersion from given force constants (3 atoms): 1 s on 4 vCPUs (Intel Xeon).", "Together these used 3.0 vCPU-hours."]}}